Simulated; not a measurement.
{"formula": "Sr2As3", "space_group": "Pnna", "property": "band gap", "method": {"name": "HSE06, without phonons or spin–orbit coupling", "program": "dft", "known_error": "In our tests HSE06 closed several narrow gaps, of up to 0.3 eV, and an optical one of 0.75 eV. A zero can also be false where the real crystal has a lower symmetry."}, "values": {"band_gap_eV": 0.0}, "structure": {"cell": {"a": 14.237, "b": 6.162, "c": 6.093}, "sites": [["Sr", "4c", 0.25, 0, 0.0299], ["Sr", "4d", -0.0007, 0.25, 0.25], ["As", "4d", 0.415, 0.25, 0.25], ["As", "8e", 0.1647, 0.0371, 0.5453]], "relaxed_in": "r²SCAN+rVV10", "starting_structure": "a guess, made by putting other elements into another crystal's structure, and relaxing or resizing it with learned potentials"}, "ground_state": {"method": "r²SCAN+rVV10", "program": "dft", "energy_above_hull_meV_per_atom": 56, "band_gap_eV": 0.0, "magnetic_order": "none"}, "notes_on_the_results": {"notes": ["The remaining notes are on the crystal's structure and ground state.", "Another structure of this formula, one built by analogy with a form of Sr₂Sb₃, in space group P2_1/c, lies 54 meV per atom below the crystal."]}, "run_times": {"this_property": ["HSE06 single point with band energies (20 atoms, 36 k-points, bands at 8 k-points): 51 s on 32 vCPUs (AMD EPYC)."]}}